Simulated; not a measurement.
{"formula": "PbSe2O5", "space_group": "P2_1/c", "property": "phonon spectrum", "method": {"name": "harmonic phonons by finite displacements in r²SCAN", "program": "The DFT code for the forces and phonopy 4.13 for the dynamical matrices, with our own scripts for the force constants, their interpolation and the sums", "known_error": "In our tests of r²SCAN on insulators without moments, the highest optical frequency at Γ, without any longitudinal shift, was typically 1.3% from the measured one (91 crystals) and the entropy at 298 K 1.2% (62), with nine in ten within about 6 and 4%, but one soft polar mode was 30% too low. Those tests had phonopy's usual interpolation, and not this one, which hasn't been tested against measurement. It's least sure for the softest sound waves, which it can make too stiff or too soft, and so for the displacements, above all in layers, chains or molecules."}, "notes": ["The force constants are from frozen waves at 8 distinct wavevectors, on a superlattice that is at least 9 Å across. One further wave was calculated apart, and the interpolation doesn't use it.", "The LO–TO splitting is from Born charges and ε∞ found by perturbation theory with r²SCAN.", "The optical frequencies at Γ are without the shift of the longitudinal modes.", "On a superlattice under 10 Å across the displacements may be off by 5% or more, since it has few of the long waves on which they rest.", "The sums over the modes are given whether or not the crystal survives to each temperature, and leave out anharmonicity and thermal expansion.", "An instability between the calculated wavevectors could be missed, as could a weak one to a uniform strain.", "The Debye temperature is that of a Debye spectrum with the same mean frequency, and can lie far from the usual one, which rests on the sound waves.", "Wavevectors q are in the reciprocal axes of the conventional cell.", "The vibrations are calculated without spin–orbit coupling, which can shift them with such heavy atoms.", "The remaining notes are on the crystal's structure and ground state.", "The gap in r²SCAN is typically 20 to 30% too narrow, by our tests.", "With spin–orbit coupling a gap in r²SCAN is usually too narrow, so it needn't be nearer the real one than the gap without."], "caution": "The crystal's structure or ground state is in some doubt; see the notes after the results.", "structure": {"cell": {"a": 4.594, "b": 9.542, "c": 12.576, "beta": 110.76}, "sites": [["Pb", "4e", 0.0373, 0.0422, 0.3467], ["Se", "4e", 0.3602, 0.6459, 0.5819], ["Se", "4e", 0.4048, 0.248, 0.6121], ["O", "4e", 0.2135, 0.7243, 0.8498], ["O", "4e", 0.2552, 0.0899, 0.556], ["O", "4e", 0.32, 0.16, 0.9751], ["O", "4e", 0.3846, 0.6928, 0.1359], ["O", "4e", 0.4549, 0.0448, 0.8071]], "relaxed_in": "r²SCAN", "starting_structure": "a measured one from the Crystallography Open Database"}, "values": {"has_imaginary_modes": false, "highest_frequency_cm-1": 876, "optical_frequencies_at_gamma_cm-1": [31, 36, 38, 41, 42, 46, 50, 62, 62, 69, 69, 72, 73, 78, 78, 78, 85, 87, 92, 96, 99, 109, 109, 111, 111, 115, 125, 125, 126, 132, 136, 138, 146, 148, 150, 157, 158, 162, 170, 173, 179, 188, 200, 200, 205, 227, 228, 230, 234, 279, 283, 284, 284, 310, 315, 322, 328, 356, 357, 363, 365, 385, 393, 396, 398, 425, 427, 428, 429, 475, 484, 499, 509, 510, 510, 519, 548, 715, 723, 731, 732, 777, 777, 807, 813, 828, 828, 829, 852, 853, 864, 864, 864], "highest_longitudinal_frequency_at_gamma_cm-1": 876, "frequencies_at_zone_boundary_cm-1": {"q = (0, 0, 1/2)": [19, 19, 20, 20, 33, 33, 45, 45, 48, 48, 66, 66, 69, 69, 73, 73, 78, 78, 87, 87, 90, 90, 98, 98, 104, 104, 116, 116, 118, 118, 126, 126, 136, 136, 136, 136, 156, 156, 160, 160, 168, 168, 171, 171, 196, 196, 202, 202, 226, 226, 235, 235, 282, 282, 286, 286, 319, 319, 326, 326, 357, 357, 368, 368, 385, 385, 399, 399, 427, 427, 430, 430, 490, 490, 509, 509, 513, 513, 548, 548, 726, 726, 731, 731, 777, 777, 812, 812, 828, 828, 838, 838, 864, 864, 872, 872], "q = (0, 1/2, 0)": [23, 23, 27, 27, 41, 41, 42, 42, 51, 51, 65, 65, 70, 70, 74, 74, 74, 74, 83, 83, 90, 90, 99, 99, 106, 106, 110, 110, 124, 124, 130, 130, 140, 140, 145, 145, 147, 147, 158, 158, 169, 169, 179, 179, 195, 195, 206, 206, 227, 227, 230, 230, 281, 281, 284, 284, 312, 312, 325, 325, 357, 357, 364, 364, 389, 389, 399, 399, 426, 426, 433, 433, 480, 480, 505, 505, 511, 511, 536, 536, 723, 723, 738, 738, 798, 798, 819, 819, 826, 826, 850, 850, 858, 858, 866, 866], "q = (0, 1/2, 1/2)": [25, 25, 34, 34, 40, 40, 45, 45, 47, 47, 64, 64, 72, 72, 73, 73, 77, 77, 83, 83, 95, 95, 96, 96, 105, 105, 107, 107, 124, 124, 128, 128, 132, 132, 140, 140, 152, 152, 161, 161, 172, 172, 173, 173, 195, 195, 206, 206, 227, 227, 232, 232, 282, 282, 285, 285, 320, 320, 321, 321, 357, 357, 366, 366, 387, 387, 396, 396, 427, 427, 432, 432, 500, 500, 502, 502, 518, 518, 519, 519, 724, 724, 736, 736, 804, 804, 812, 812, 830, 830, 831, 831, 865, 865, 870, 870], "q = (1/2, 1/2, 0)": [36, 36, 44, 44, 47, 47, 50, 50, 55, 55, 63, 63, 73, 73, 78, 78, 85, 85, 88, 88, 98, 98, 106, 106, 113, 113, 115, 115, 119, 119, 124, 124, 131, 131, 144, 144, 156, 156, 162, 162, 170, 170, 174, 174, 178, 178, 205, 205, 228, 228, 237, 237, 283, 283, 291, 291, 311, 311, 327, 327, 354, 354, 363, 363, 383, 383, 398, 398, 427, 427, 446, 446, 493, 493, 507, 507, 531, 531, 541, 541, 715, 715, 745, 745, 783, 783, 788, 788, 841, 841, 846, 846, 848, 848, 854, 854], "q = (1/2, 1/2, 1/2)": [36, 36, 44, 44, 44, 44, 51, 51, 54, 54, 68, 68, 72, 72, 77, 77, 86, 86, 87, 87, 99, 99, 108, 108, 109, 109, 115, 115, 120, 120, 123, 123, 133, 133, 137, 137, 160, 160, 161, 161, 171, 171, 174, 174, 178, 178, 206, 206, 230, 230, 234, 234, 284, 284, 291, 291, 316, 316, 320, 320, 354, 354, 365, 365, 384, 384, 395, 395, 427, 427, 446, 446, 501, 501, 502, 502, 531, 531, 540, 540, 715, 715, 744, 744, 783, 783, 789, 789, 842, 842, 845, 845, 851, 851, 852, 852], "q = (1/2, 0, 0)": [37, 38, 39, 40, 48, 48, 49, 49, 51, 55, 61, 66, 68, 73, 73, 74, 75, 82, 83, 96, 99, 102, 107, 109, 110, 114, 114, 116, 121, 121, 127, 128, 132, 133, 143, 148, 149, 152, 158, 167, 172, 173, 174, 175, 176, 189, 200, 211, 226, 229, 230, 243, 286, 286, 288, 288, 310, 313, 325, 328, 352, 357, 357, 365, 382, 392, 394, 397, 425, 426, 443, 449, 490, 498, 504, 510, 529, 530, 539, 551, 712, 713, 735, 740, 781, 782, 793, 805, 839, 843, 843, 844, 848, 850, 853, 855], "q = (1/2, 0, 1/2)": [38, 38, 41, 41, 46, 46, 48, 48, 52, 52, 63, 63, 71, 71, 74, 74, 79, 79, 88, 88, 102, 102, 110, 110, 110, 110, 118, 118, 121, 121, 126, 126, 133, 133, 142, 142, 147, 147, 163, 163, 174, 174, 175, 175, 182, 182, 204, 204, 228, 228, 240, 240, 287, 287, 289, 289, 315, 315, 320, 320, 354, 354, 364, 364, 386, 386, 394, 394, 426, 426, 446, 446, 498, 498, 506, 506, 530, 530, 543, 543, 713, 713, 737, 737, 781, 781, 800, 800, 840, 840, 845, 845, 850, 850, 852, 852]}, "dispersion_cm-1": {"(ζ, 0, 0)": {"ζ = 0": [0, 0, 0, 31, 36, 38, 41, 42, 46, 50, 62, 63, 69, 69, 72, 78, 78, "…", 852, 862, 864, 864, 864], "ζ = 1/4*": [24, 29, 33, 35, 41, 42, 45, 45, 49, 52, 62, 64, 69, 72, 76, "…", 844, 855, 856, 858, 860], "ζ = 1/2": [37, 39, 39, 40, 48, 48, 49, 49, 51, 55, 61, 66, 68, 73, 73, "…", 844, 848, 850, 853, 855]}, "(0, ζ, 0)": {"ζ = 0": [0, 0, 0, 31, 37, 38, 42, 42, 46, 50, 62, 63, 69, 69, 72, 73, 78, "…", 852, 853, 864, 864, 864], "ζ = 1/4*": [12, 15, 27, 33, 37, 38, 41, 42, 47, 50, 63, 65, 70, 71, 71, 73, "…", 851, 855, 861, 865, 866], "ζ = 1/2": [23, 23, 27, 27, 41, 41, 42, 42, 51, 51, 65, 65, 70, 70, 74, 74, 74, 74, 83, 83, 91, 91, 99, 99, 106, 106, 110, 110, 124, 124, "…", 819, 819, 826, 826, 850, 850, 858, 858, 866, 866]}, "(0, 0, ζ)": {"ζ = 0": [0, 0, 0, 33, 36, 38, 41, 42, 46, 50, 62, 69, 69, 69, 72, 78, 78, "…", 852, 864, 864, 864, 875], "ζ = 1/4*": [9, 10, 19, 28, 30, 39, 41, 45, 47, 49, 64, 68, 68, 71, 72, "…", 847, 864, 864, 868, 874], "ζ = 1/2": [19, 19, 20, 20, 33, 33, 45, 45, 48, 48, 66, 66, 69, 69, 73, 73, 78, 78, 87, 87, 90, 90, 98, 98, 104, 104, 116, 116, 118, 118, "…", 812, 812, 828, 828, 838, 838, 864, 864, 872, 872]}}, "density_of_states": {"bin_width_cm-1": 50, "percent_of_modes": [9, 15, 15, 10, 6, 4, 4, 8, 4, 2, 6, 0, 0, 0, 4, 3, 6, 4]}, "mean_frequency_cm-1": 315, "mean_frequency_by_element_cm-1": {"Pb": 66, "Se": 243, "O": 394}, "debye_temperature_of_the_mean_frequency_K": 604, "widest_gap_cm-1": 124, "branch_groups": [{"branches": 48, "range_cm-1": [0, 211], "kinetic_energy_percent": {"O": 42, "Se": 33, "Pb": 25}}, {"branches": 4, "range_cm-1": [225, 243], "kinetic_energy_percent": {"O": 78, "Se": 21}}, {"branches": 4, "range_cm-1": [279, 291], "kinetic_energy_percent": {"O": 66, "Se": 34}}, {"branches": 4, "range_cm-1": [310, 340], "kinetic_energy_percent": {"O": 88, "Se": 12}}, {"branches": 8, "range_cm-1": [351, 401], "kinetic_energy_percent": {"O": 84, "Se": 16}}, {"branches": 4, "range_cm-1": [425, 449], "kinetic_energy_percent": {"O": 82, "Se": 18}}, {"branches": 8, "range_cm-1": [475, 588], "kinetic_energy_percent": {"O": 86, "Se": 14}}, {"branches": 4, "range_cm-1": [712, 746], "kinetic_energy_percent": {"O": 83, "Se": 17}}, {"branches": 12, "range_cm-1": [777, 876], "kinetic_energy_percent": {"O": 85, "Se": 15}}], "zero_point_energy_meV_per_atom": 58.6, "vibrational_free_energy_meV_per_atom": {"50 K": 58, "100 K": 54, "200 K": 38, "298 K": 13, "600 K": -99, "1000 K": -303}, "vibrational_entropy_J_per_K_mol_atoms": {"50 K": 4.3, "100 K": 10.4, "200 K": 20.2, "298 K": 27.6, "600 K": 42.7, "1000 K": 54.9}, "isochoric_heat_capacity_J_per_K_mol_atoms": {"50 K": 6.4, "100 K": 11.4, "200 K": 16.8, "298 K": 19.8, "600 K": 23.2, "1000 K": 24.3}, "isochoric_specific_heat_at_298_K_J_per_g_K": 0.355, "mean_on_site_force_constant_N_per_m": {"Pb": 78, "Se": 516, "O": 209}, "rms_displacement_along_one_axis_at_298_K_Å": {"Pb": 0.128, "Se": 0.111, "O": 0.145}, "rms_displacement_along_one_axis_at_0_K_Å": {"Pb": 0.04, "Se": 0.043, "O": 0.07}, "rms_displacement_by_axis_at_298_K_Å": {"Pb": {"a": 0.132, "b": 0.128, "c": 0.12}, "Se": {"a": 0.107, "b": 0.112, "c": 0.112}, "O": {"a": 0.146, "b": 0.141, "c": 0.147}}}, "ground_state": {"method": "r²SCAN", "program": "dft", "energy_above_hull_meV_per_atom": 0, "magnetic_order": "none"}, "notes_on_the_results": {"notes": ["For the interpolation, each force constant, apart from the dipoles' part, which is summed by Ewald's method, is shared among its pair's periodic images, with weights that fall as the seventh power of their distance, and the shares are then adjusted to meet Born and Huang's conditions of rotational invariance and zero stress. That leaves the modes at the superlattice's own wavevectors as they were calculated.", "Calculated apart, the lowest mode is 21 cm⁻¹ at q = (1/4, 0, −1/4), where the interpolation gives 21.", "The zone's boundary is listed only where a wave doubles the cell. The softest mode there has 47% of its kinetic energy on Pb, 34% on Se and 18% on O.", "The dispersion's lines are in the reciprocal axes of the conventional cell, and run from Γ up to the wave that doubles the primitive cell. A point with * is interpolated, which is least sure for the lowest branches, and can make a real mode imaginary, or an imaginary one real. At ζ = 0 the longitudinal modes have their shift for that direction. On a superlattice under 10 Å across, a low mode with * can be off by half or more, as one was in our test of HfVGe. Only the lowest and the highest modes are listed, and … stands for the rest.", "The remaining notes are on the crystal's structure and ground state.", "The ground state's band edges weren't searched for again with spin–orbit coupling, so its gap with that may be too wide."]}, "run_times": {"this_property": ["r²SCAN single point, 242 runs: from 10 s (32 atoms, 32 k-points) to 3.0 min (128 atoms, 8 k-points) on 16 vCPUs, summing to 3.3 h.", "r²SCAN DFPT permittivity and Born charges with their ground state (32 atoms, 20 k-points, further k-points of its own for the field's response): 40 s on 16 vCPUs (Intel Xeon).", "phonopy, phonon spectrum and thermal properties from given force constants (32 atoms): 9 s on 4 vCPUs (AMD EPYC).", "phonopy, phonon spectrum and thermal properties from given force constants (32 atoms): 85 s on 1 vCPU (Intel Xeon).", "phonopy, phonon density of states from given force constants (32 atoms): 18 s on 1 vCPU (Intel Xeon).", "phonopy, phonon dispersion from given force constants (32 atoms): 2 s on 1 vCPU (Intel Xeon).", "Together these used 53 vCPU-hours."]}}